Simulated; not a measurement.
{"formula": "KLa2PtO5", "space_group": "P4/mbm", "property": "orbital make-up of the electronic states", "method": {"name": "r²SCAN, with Löwdin's projections of the states", "program": "our DFT code", "known_error": "In our tests on 61 crystals, our DFT code and VASP agreed within 0.05 eV on a centre and 1 point on a share nine times in ten, but another choice of orbitals often changes a share by 10 to 60% of itself, and typically moves a centre by 0.1 eV, or by 0.3 for an early metal's d and 0.7 for a metal's p."}, "notes": ["Our DFT code projects the states on free atoms' orbitals, made orthogonal by Löwdin's method, and our own script averages over energy, so counts and shares are approximate.", "A shell's centre is the mean energy of the middle 80% of its filled states, over all its element's atoms, and its marks are the means around their 10% and 90% points. Its count includes its share of the bonds, so a formally empty shell has one too.", "What a shell has below the lowest energy that is counted, as in the 2s bands of N, O and F, is left out, so its count can be short.", "Energies are from the valence-band top, and states are counted down to −12 eV, or −17 for K 3p. A shell may have gaps between its marks, so its centre is a mean and needn't be a level. Weight in a distant band can pull a mark far out, and the centre too.", "The shares of the highest filled and the lowest empty state are means over any states that are degenerate with them. Those within 0.3 eV can differ, since a flatter band nearby can outweigh that state.", "The rest of the states lies in shells that aren't named, such as most elements' outer s, or in no orbital, as between the atoms. Most metals' empty p shells aren't projected on, so their neighbours' counts and shares take in part of that weight.", "The d shell of La is wide enough to take in part of the neighbours' states, so its weight in the filled states can be too high.", "The f shell of La is empty in the free atom, so its count is mixed in from other states, and its weight in the filled states depends much on the projection.", "These states are calculated without spin–orbit coupling, which would split Pt 5d, and could mix or swap the make-up of the band edges.", "The remaining notes are on the crystal's structure and ground state.", "The ground state's band edges weren't searched for again with spin–orbit coupling, so its gap with that may be too wide. The ground state's two gaps alone don't show whether spin–orbit coupling has inverted the bands.", "The magnetic orders were compared without spin–orbit coupling, which is strong on Pt, and can change which is lowest.", "r²SCAN can choose the wrong magnetic order, or give one to a crystal that really has none."], "caution": "The crystal's structure or ground state is in some doubt; see the notes after the results.", "structure": {"cell": {"a": 6.983, "c": 5.83}, "sites": [["K", "2a", 0, 0, 0], ["La", "4h", 0.1812, 0.6812, 0.5], ["Pt", "2d", 0, 0.5, 0], ["O", "2b", 0, 0, 0.5], ["O", "8k", 0.3667, 0.8667, 0.2473]], "relaxed_in": "r²SCAN", "starting_structure": "a calculated one from the Alexandria database"}, "values": {"filled_shells": {"K 3p": {"electrons_per_atom": 6.0, "centre_eV": -12.82, "lower_mark_eV": -12.9, "upper_mark_eV": -12.7}, "La 5d": {"electrons_per_atom": 1.2, "centre_eV": -2.88, "lower_mark_eV": -5.5, "upper_mark_eV": -1.0}, "La 4f": {"electrons_per_atom": 0.2, "centre_eV": -1.9, "lower_mark_eV": -4.4, "upper_mark_eV": -0.4}, "Pt 5d": {"electrons_per_atom": 7.9, "centre_eV": -3.32, "lower_mark_eV": -6.1, "upper_mark_eV": -0.3}, "O 2p": {"electrons_per_atom": 4.8, "centre_eV": -2.64, "lower_mark_eV": -5.4, "upper_mark_eV": -0.6}}, "shares_within_0.3_eV_of_the_valence_band_top_percent": {"O 2p": 62, "Pt 5d": 33, "La 5d": 2, "La 4f": 2, "the rest": 2}, "shares_within_0.3_eV_of_the_conduction_band_bottom_percent": {"Pt 5d": 49, "O 2p": 41, "La 5d": 5, "La 4f": 2, "the rest": 3}, "shares_of_the_highest_filled_state_percent": {"O 2p": 73, "Pt 5d": 25, "La 4f": 1, "the rest": 1}, "shares_of_the_lowest_empty_state_percent": {"Pt 5d": 49, "O 2p": 40, "La 5d": 6, "La 4f": 2, "the rest": 3}}, "ground_state": {"method": "r²SCAN", "program": "our DFT code", "energy_above_hull_meV_per_atom": 28, "magnetic_order": "antiferromagnetic"}, "notes_on_the_results": {"notes": ["The highest energy at which K 3p holds most of the states is −12.68 eV, and the next band begins 6.15 eV above that.", "The remaining notes are on the crystal's structure and ground state.", "Without a U, the gap in r²SCAN of a compound with moments on an open d shell can be several times too narrow.", "Spin–orbit coupling takes the ground state's largest spin moment from 0.39 to 0.20 μB."]}, "run_times": {"this_property": ["Our DFT code, r²SCAN single point with density of states (36 atoms, 75 k-points, 320-point k-mesh for the density of states, spin-polarised): 1.8 min on 16 vCPUs (Intel Xeon)."]}}